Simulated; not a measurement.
{"formula": "CaPtSn", "space_group": "P-62m", "property": "Mössbauer parameters", "of": {"nucleus": "119Sn"}, "method": {"name": "r²SCAN", "program": "dft", "known_error": "In our tests its isomer shifts missed 27 measured ones by 0.12 mm/s on average, and its splittings were typically a quarter off, and too large for tin(II)."}, "notes": ["The parameters are for atoms at rest. Velocities are for the γ ray of 23.87 keV. The splitting has the sign of eQVzz, for the excited level's tabulated quadrupole moment Q of −132 mb (Stone, IAEA, INDC(NDS)-0833, 2021).", "The isomer shift is against CaSnO₃ or SnO₂, from the density at the nucleus by a straight line that is fitted to the measured shifts of 27 sites. How well it ranks similar crystals hasn't been tested.", "Spin–orbit coupling is left out, which can move the gradients at and beside Pt and Sn. In our tests it moved some heavy elements' by next to nothing, and Bi's in Bi₂Se₃ by over half."], "caution": "The crystal's structure or ground state is in some doubt; see the notes after the results.", "structure": {"cell": {"a": 7.395, "c": 4.193}, "sites": [["Ca", "3f", 0.4088, 0, 0], ["Pt", "1a", 0, 0, 0], ["Pt", "2d", "1/3", "2/3", 0.5], ["Sn", "3g", 0.7448, 0, 0.5]], "relaxed_in": "r²SCAN", "starting_structure": "a calculated one from the Open Quantum Materials Database"}, "values": {"sites": {"Sn": {"isomer_shift_mm_per_s": 1.81, "quadrupole_splitting_mm_per_s": -0.53, "Vzz_1e21_V_per_m2": 6.19, "asymmetry": 0.4, "Vzz_axis": "at right angles to c"}}}, "ground_state": {"method": "r²SCAN", "program": "dft", "energy_above_hull_meV_per_atom": 42, "magnetic_order": "none"}, "notes_on_the_results": {"notes": ["By Löwdin's projections, Sn's valence shell holds 1.43 s and 2.92 p electrons, of which the p orbital along the axis of Vzz holds 0.89 electrons, and the two across it 1.02 each on average. These counts move charge from anions to cations, so they compare only between sites with like neighbours, and to about 0.03 electron. In our tests an imbalance of under 0.2 electron followed the gradient poorly. In a few test crystals an s electron was worth about +3.6 mm/s of shift, and a p electron −0.4.", "The remaining notes are on the crystal's structure and ground state.", "The crystal lies 42 meV per atom above another structure of this formula, one from the Materials Project in space group Pnma."]}, "run_times": {"this_property": ["r²SCAN single point with electric field gradients (9 atoms, 2,420 k-points): 20 s on 16 vCPUs (Intel Xeon).", "r²SCAN single point with electric field gradients (9 atoms, 1,215 k-points): 61 s on 4 vCPUs (Intel Xeon).", "r²SCAN single point (9 atoms, 588 k-points): 47 s on 4 vCPUs (Intel Xeon).", "Together these used 13 vCPU-minutes."]}}